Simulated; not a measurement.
{"formula": "NpN2", "space_group": "Fm-3m", "property": "magnetic ground state among collinear orders", "method": {"name": "r²SCAN", "program": "dft", "known_error": "On compounds of Ce, Yb and the actinides in our tests, it told rightly whether a magnet has a net moment or is an antiferromagnet in 29 of 41, and gave moments to 30 of 43 that have no magnetic order."}, "notes": ["The moments are spins alone, and a site's is that within a sphere whose radius is about 0.4 of its atom's shortest bond.", "The values with spin–orbit coupling rest on a further run, with no atom moved and the spins started along c. All the others leave it out.", "The polarisation is averaged over about 0.1 eV.", "A partly filled 5f shell has several states in r²SCAN, and a calculation can end in one that is up to 0.1 eV per atom above the lowest, with another gap and another ranking of the magnetic orders. In our tests, r²SCAN's volumes for metals with moments on uranium, plutonium or americium ran from 6% too small to 15% too large.", "The moments on neptunium are the spins alone, without the orbital moment, which opposes the spin and is usually as large or larger. The real moments on neptunium, and their order, may be quite different, and in many such metals they vanish.", "The fillings of the 5f orbitals in these states weren't compared, so some of the difference between them may not be a coupling of the spins.", "r²SCAN can give a metal moments that are too large, or that the real one lacks, and can choose the wrong order."], "caution": "Some of these results are doubtful; see the notes after them.", "values": {"magnetic_order": "ferromagnetic", "kind_of_order_is_decided_in_this_method": false, "net_moment_μB_per_formula_unit": 1.0, "magnetisation_T": 0.33, "site_moments_μB": {"Np": 1.36, "N": -0.28}, "spin_polarisation_at_fermi_level_percent": 100, "whole_band_gap_of_the_insulating_spin_eV": 1.01, "with_spin_orbit": {"sizes_of_spin_moments_μB": {"Np": 1.08, "N": 0.2}, "net_spin_moment_μB_per_formula_unit": 0.85}, "without_it_on_the_same_k_points": {"sizes_of_spin_moments_μB": {"Np": 1.36, "N": 0.28}, "net_spin_moment_μB_per_formula_unit": 1.0}, "list_of_orders": [{"order": "parallel spins with another filling of the orbitals", "energy_meV_per_magnetic_atom": -12.9}, {"order": "parallel spins", "energy_meV_per_magnetic_atom": 0}, {"order": "spins opposed in 2/3 of the Np–Np pairs at 3.70 Å", "energy_meV_per_magnetic_atom": 54}]}, "structure": {"cell": {"a": 5.23}, "sites": [["Np", "4a", 0, 0, 0], ["N", "8c", 0.25, 0.25, 0.25]], "relaxed_in": "r²SCAN", "starting_structure": "a calculated one from the Materials Project"}, "ground_state": {"method": "r²SCAN", "program": "dft", "energy_above_hull_meV_per_atom": 154}, "notes_on_the_results": {"notes": ["A like structure relaxes to a lower minimum, which may have another magnetic order, so the kind of order isn't decided.", "By their coarse meshes of k-points, the list's energies can be several meV off.", "Another structure of this formula, one from the Materials Project in space group Fm-3m, which starts out like the crystal and relaxes to a lower minimum, lies 5 meV per atom below the crystal.", "This is the lowest state found from 17 collinear starts. The list's distances and energies, per Np, are from rougher runs with fewer k-points, on one structure close to the final one. With the two compared states relaxed and with the full k-points, the best other state (spins opposed in 1/3 of the pairs at 3.70 Å) lies 29 meV per Np higher.", "Parallel spins gain 18.4 meV per Np on leaving the crystal's symmetry, under which the electrons share a degenerate level's orbitals equally. That comes from filling some of those orbitals rather than others, together with the distortion, and mostly from the filling if the atoms hardly move.", "Spin–orbit coupling, which the search of orders leaves out, splits an f shell's levels by itself, so the real crystal may gain nothing by distorting.", "A distortion to a lower symmetry shifts atoms by up to 0.01 Å, which is averaged out in the structure that is given.", "It is a half-metal, with its gap in the minority spin. DFT can miss strong correlation in the 5f bands of neptunium, so the real states at the Fermi level may be quite different."]}}